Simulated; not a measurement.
{"formula": "ZrO2", "space_group": "Fm-3m", "property": "relaxed structure and ground state", "method": {"name": "vdW-DF-cx", "program": "VASP 6.6.1", "in_general": "The crystal is relaxed with density functional theory in VASP, a plane-wave PAW code, using vdW-DF-cx, a nonlocal van der Waals functional, with spin. DFT starts from a learned potential's guess (PET-MAD or PET-OMat) where that lies near the starting structure, and from the starting structure too where the guess goes far. A few collinear magnetic orders are tried wherever a moment survives, and the relaxation keeps the starting symmetry unless such an order lowers it. All this is at 0 K, for perfectly ordered crystals, without zero-point energy, spin–orbit coupling or a Hubbard U. VASP gives the energies, forces and stresses, and our own optimiser moves the atoms and the cell, with the stress corrected for the finite cutoff.", "caveats": ["Pure ZrO₂ is cubic only when very hot. Cubic crystals measured at room temperature usually hold Y or Ca, with O vacancies. This is the pure oxide."]}, "values": {"volume_Å3_per_atom": 10.9, "density_g_per_cm3": 6.26, "formation_energy_eV_per_atom": -3.541, "band_gap_eV": 3.36, "least_direct_gap_eV": 3.79, "magnetic_order": "none"}, "structure": {"cell": {"a": 5.076}, "sites": [["Zr", "4a", 0, 0, 0], ["O", "8c", 0.25, 0.25, 0.25]], "relaxed_in": "vdW-DF-cx", "starting_structure": "a measured one from the Crystallography Open Database", "before_relaxation": {"space_group": "Fm-3m", "cell": {"a": 5.09}, "sites": [["Zr", "4a", 0, 0, 0], ["O", "8c", 0.25, 0.25, 0.25]]}}, "measured": ["Measured at an unlisted temperature: a = 5.090 Å (Katz, Journal of the American Ceramic Society 54, 531, 1971; COD 1521753). The relaxed volume is 0.8% smaller."], "notes_on_the_results": {"notes": ["Relaxed ZrO₂: space group Fm-3m, 3 atoms in the primitive cell, 10.90 Å³ per atom, 6.26 g/cm³", "Neighbours: Zr has 8 O at 2.20 Å [ZrO₈ cube]. O has 4 Zr at 2.20 Å. The shortest Zr–Zr distance is 3.59 Å.", "Formation energy: −3.541 eV per atom, from hcp Zr (space group P6_3/mmc) and O₂ molecules.", "Magnetism: no moments survive from a start with parallel spins.", "Band gap (vdW-DF-cx): 3.36 eV, indirect, from X to Γ. The least direct gap is 3.79 eV, at X."]}, "run_times": {"this_calculation": ["VASP, vdW-DF-cx single point, 2 runs (3 atoms): 14 s (9×9×9 k-mesh) and 18 s (5×5×5 k-mesh, spin-polarised, light settings) on 16 vCPUs.", "The learned potential PET-OMat, finite-difference Hessian to precondition DFT's relaxation (3 atoms): 8 s on 4 vCPUs (AMD EPYC).", "VASP, vdW-DF-cx relaxation (3 atoms, 5×5×5 k-mesh, 3 steps): 26 s on 16 vCPUs (AMD EPYC).", "VASP, vdW-DF-cx single point with band energies (3 atoms, 7×7×7 k-mesh, bands at 78 k-points): 21 s on 16 vCPUs (Intel Xeon).", "Together these used 22 vCPU-minutes."]}}